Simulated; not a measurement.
{"formula": "BaCaMg2In2", "space_group": "P-3m1", "property": "orbital make-up of the electronic states", "method": {"name": "r²SCAN, with Löwdin's projections of the states", "program": "our DFT code", "known_error": "In our tests on 61 crystals, our DFT code and VASP agreed within 0.05 eV on a centre and 1 point on a share nine times in ten, but another choice of orbitals often changes a share by 10 to 60% of itself, and typically moves a centre by 0.1 eV, or by 0.3 for an early metal's d and 0.7 for a metal's p."}, "notes": ["Our DFT code projects the states on free atoms' orbitals, made orthogonal by Löwdin's method, and our own script averages over energy, so counts and shares are approximate.", "A shell's centre is the mean energy of the middle 80% of its filled states, over all its element's atoms, and its marks are the means around their 10% and 90% points. Its count includes its share of the bonds, so a formally empty shell has one too.", "Energies are from the Fermi level, and states are counted down to −17 eV. A shell may have gaps between its marks, so its centre is a mean and needn't be a level. Weight in a distant band can pull a mark far out, and the centre too.", "Densities of states are of both spins, and are converged to about 5%, except beside narrow peaks and in dips. Those at the Fermi level are averaged over about 0.1 eV, so beside a steep edge they take in its tail.", "The rest of the states lies in shells that aren't named, such as most elements' outer s, or in no orbital, as between the atoms. Most metals' empty p shells aren't projected on, so their neighbours' counts and shares take in part of that weight.", "The empty d shells of Ba and Ca are projected on for the shares, and not for the counts.", "The d shells of Ba and Ca are wide enough to take in part of the neighbours' states, so their weight at the Fermi level can be too high.", "These states are calculated without spin–orbit coupling, which would split Ba 5p and In 5p."], "structure": {"cell": {"a": 5.096, "c": 8.348}, "sites": [["Ba", "1a", 0, 0, 0], ["Ca", "1b", 0, 0, 0.5], ["Mg", "2d", "1/3", "2/3", 0.315], ["In", "2d", "1/3", "2/3", 0.7073]], "relaxed_in": "r²SCAN", "starting_structure": "a calculated one from the Alexandria database"}, "values": {"filled_shells": {"Ba 5p": {"electrons_per_atom": 6.0, "centre_eV": -14.09, "lower_mark_eV": -14.2, "upper_mark_eV": -14.0}, "In 5s": {"electrons_per_atom": 1.6, "centre_eV": -5.37, "lower_mark_eV": -6.5, "upper_mark_eV": -2.6}, "In 5p": {"electrons_per_atom": 3.6, "centre_eV": -1.35, "lower_mark_eV": -3.2, "upper_mark_eV": -0.3}}, "states_at_the_fermi_level_per_eV_per_atom": 0.48, "mean_states_per_eV_per_atom_in_ranges_from_the_fermi_level": {"−1.5 to 0 eV": 0.62, "−0.3 to 0 eV": 0.5, "0 to 0.3 eV": 0.61, "0 to 1.5 eV": 0.43}, "shares_at_the_fermi_level_percent": {"In 5p": 53, "Ba 5d": 24, "Ca 3d": 13, "In 5s": 1, "the rest": 8}, "states_at_the_fermi_level_per_eV_per_atom_of_its_element": {"Ba 5d": 0.69, "Ca 3d": 0.38, "In 5s": 0.018, "In 5p": 0.77}}, "ground_state": {"method": "r²SCAN", "program": "our DFT code", "energy_above_hull_meV_per_atom": 9, "magnetic_order": "none"}, "notes_on_the_results": {"notes": ["Within 1.5 eV of the Fermi level the density of states, per eV and atom and averaged over about 0.1 eV, is highest (0.89) at −0.55 eV. It stays above half of that from −1.23 to +0.47 eV. Within 1.5 eV of the Fermi level it is lowest (0.31) at +0.85 eV."]}, "run_times": {"this_property": ["Our DFT code, r²SCAN single point with density of states, 2 runs (6 atoms, 320 k-points, 1,800-point k-mesh for the density of states): 9 to 14 s each on 16 vCPUs (AMD EPYC).", "Of these, the runs added for the analysis of the shells (methods run: r²SCAN) used 3.7 vCPU-minutes.", "Of these, the runs added for the analysis of the Fermi level (methods run: r²SCAN) used 2.4 vCPU-minutes.", "A calculation may also rest on runs that weren't added for it."]}}